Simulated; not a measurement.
{"formula": "GdAlO3", "space_group": "Imma", "property": "Bader charges", "method": {"name": "r²SCAN, with Bader's analysis of the density", "program": "our DFT code", "known_error": "In our tests on over 100 crystals, our DFT code's and VASP's mean charges of an element differed by 0.01 e in the median, and by about 0.3 e at most, in perchlorates, where our DFT code's match a calculation with all the electrons."}, "notes": ["A Bader charge is not an oxidation state: in a salt it's usually smaller, and in an alloy it also counts how the atoms share the space.", "Our own script averages the atoms' charges, and gives any maximum of the density on a bond between two like atoms of a non-metal or metalloid to those atoms.", "The remaining notes are on the crystal's structure and ground state.", "The gap in r²SCAN is typically 20 to 30% too narrow, by our tests.", "r²SCAN can choose the wrong magnetic order, or give one to a crystal that really has none."], "values": {"mean_charges_e": {"Gd": 2.16, "Al": 2.6, "O": -1.58}, "mean_basin_volumes_Å3": {"Gd": 13.6, "Al": 3.0, "O": 11.6}}, "structure": {"cell": {"a": 5.238, "b": 7.44, "c": 5.287}, "sites": [["Gd", "4e", 0, 0.25, 0.4908], ["Al", "4a", 0, 0, 0], ["O", "4e", 0, 0.25, 0.9221], ["O", "8g", 0.25, 0.0424, 0.25]], "relaxed_in": "r²SCAN", "starting_structure": "a guess, made by putting other elements into another crystal's structure, and relaxing or resizing it with learned potentials"}, "ground_state": {"method": "r²SCAN", "program": "our DFT code", "energy_above_hull_meV_per_atom": 10, "magnetic_order": "antiferromagnetic"}, "notes_on_the_results": {"notes": ["The remaining notes are on the crystal's structure and ground state.", "The crystal lies 10 meV per atom above another structure of this formula, a measured one (COD 2014561) in space group Pnma."]}, "run_times": {"this_property": ["Our DFT code, r²SCAN single point with Bader charges (10 atoms, 7×7×7 k-mesh, spin-polarised): 56 s on 4 vCPUs (AMD EPYC)."]}}